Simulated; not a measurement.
{"formula": "LaZn2Al2", "space_group": "I4/mmm", "property": "surface energy and work function", "of": {"face": "(1 0 1)", "termination": "Zn, with Al at 0.54 Å beneath it as cut"}, "method": {"name": "r²SCAN on a slab", "program": "dft", "known_error": "In our r²SCAN tests, work functions were 0.2 eV too low on average and up to 0.7 (37 faces of 16 crystals), and five elements' mean surface energies within 21% of measurement; compounds' are untested."}, "notes": ["The surface stress is rough: in our test on one face of a metal, it went from 0.8 to 1.9 N/m with the mesh and the thickness.", "The slab is bare and stoichiometric. A learned potential (PET-OMat) chose its cut and starting positions, from which r²SCAN relaxed it. A reconstruction may have been missed, and no other thickness was tried."], "values": {"surface_energy_J_per_m2": 1.42, "work_function_eV": 4.37, "tensile_surface_stress_averaged_over_directions_N_per_m": 1.1, "outer_atoms_move_out_from_slab_middle_A": {"Zn": -0.03}}, "structure": {"cell": {"a": 4.245, "c": 10.96}, "sites": [["La", "2a", 0, 0, 0], ["Zn", "4e", 0, 0, 0.3866], ["Al", "4d", 0, 0.5, 0.25]], "relaxed_in": "r²SCAN", "starting_structure": "a measured one from the Crystallography Open Database", "slab": {"atoms": 20, "thickness_A": 15.8, "surface_cell": {"a": 4.25, "b": 6.25, "gamma": 109.9}}}, "ground_state": {"method": "r²SCAN", "program": "dft", "energy_above_hull_meV_per_atom": 0, "magnetic_order": "none"}, "notes_on_the_results": {"notes": ["The cut breaks 16.0 La–Zn (3.25 Å), 8.0 Al–Al (3.00 Å), 8.0 La–Al (3.47 Å), 8.0 Zn–Al (2.60 Å) and 4.0 Zn–Zn (2.49 Å) bonds per nm², for the two new faces together.", "Another cut of this face gives 1.42 J/m²."]}, "run_times": {"this_property": ["The learned potential PET-OMat, first guess at the structure, which DFT may not use (5 atoms): 12 s on 4 vCPUs (Intel Xeon).", "The learned potential PET-OMat, screening and relaxations of candidate slabs, 3 runs (at most 112 atoms): from 28 s (1 face) to 2.2 min (12 faces) on 16 vCPUs, summing to 3.2 min.", "r²SCAN relaxation in a fixed cell (30 atoms, 36 k-points, cell with vacuum, 4 steps): 93 s on 4 vCPUs (Intel Xeon 6975P-C).", "r²SCAN relaxation in a fixed cell, 4 runs (cell with vacuum): from 14 s (15 atoms, 81 k-points, 4 steps) to 50 s (40 atoms, 36 k-points, 5 steps) on 16 vCPUs (AMD EPYC), summing to 2.1 min.", "r²SCAN single point, 6 runs: from 17 s (10 atoms, 972 k-points) to 35 s (40 atoms, 65 k-points, cell with vacuum) on 16 vCPUs (AMD EPYC), summing to 2.7 min.", "r²SCAN single point, 4 runs: from 30 s (5 atoms, 2,025 k-points) to 44 s (5 atoms, 2,873 k-points) on 4 vCPUs (AMD EPYC), summing to 2.4 min.", "Together these used 2.4 vCPU-hours.", "These runs were for 5 cuts of its faces together."]}}